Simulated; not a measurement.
{"formula": "YBiNi2O6", "space_group": "R3", "property": "lattice thermal conductivity", "of": {"temperature_K": 300}, "method": {"name": "the phonons' Boltzmann equation with three-phonon, four-phonon and isotope scattering but none by spins, and wave-like tunnelling between branches, on forces from r²SCAN+U", "program": "The DFT code, phono3py 4.13 and FourPhonon 1.3, with our own scripts for the force constants", "known_error": "In our test of r²SCAN near 300 K on 44 crystals that are bonded in three dimensions, it lay typically 13% above single crystals' measured values and 50% above polycrystals', and one in ten was off by a factor of 2. None of those was a metal or a magnet, or held hydrogen."}, "notes": ["The crystal is taken as perfectly ordered, and any mixing of its elements on one kind of site, as in a solid solution, would usually lower the conductivity, and greatly if their masses differ widely.", "The conductivity is a mean over directions, for the perfect lattice as it is at 0 K, whether or not that survives to this temperature.", "The force constants were fitted to the forces in 142 randomly displaced supercells, with Born charges found by perturbation theory with PBEsol+U, on the crystal as relaxed in that, with a U of 6.2 eV on Ni.", "The forces are those of the ferrimagnetic state that was calculated, at 0 K. Heat that the spins carry is left out, and so is their scattering of phonons. That scattering would lower the lattice's part, above all where the spins are disordered. In our test at 300 K, MnF₂, MnO and MnTe, and NiO and Fe₂O₃ with a U, came out at 0.7 to 1.4 times their measured conductivities, but Cr₂O₃ at 3.4 times.", "The strongest bonds set the cubic forces' share, which says little of a loosely held atom.", "The carriers' medians are weighted by the heat that each mode carries, and that of the free path needn't be the product of the other two. These medians follow whichever modes still carry the heat, so more scattering can raise them.", "Branches are counted from the lowest at each wavevector.", "The phonons' mesh has 1,089 wavevectors, and a listed mode's share of the heat is that of all its equivalent wavevectors together. The modes nearest Γ also stand for the longer waves that the mesh misses, so their shares, and those of the lowest frequencies, depend on the mesh.", "Tunnelling between branches is in the conductivity, and is left out of the shares of the heat and of the medians.", "An element's sites are numbered in the order in which the structure lists them.", "The heat capacity and the diffusivity too are the vibrations' alone.", "Wavevectors q are in the reciprocal axes of the conventional cell.", "The vibrations are calculated without spin–orbit coupling, which can shift them with such heavy atoms.", "The remaining notes are on the crystal's structure and ground state.", "In our tests on oxides of divalent Mn or Ni, the gap in r²SCAN with a U was mostly too narrow, by up to 1.8 eV.", "r²SCAN+U can choose the wrong magnetic order, or give one to a crystal that really has none."], "structure": {"cell": {"a": 5.374, "c": 14.348}, "sites": [["Y", "3a", 0, 0, 0], ["Bi", "3a", 0, 0, 0.4895], ["Ni", "3a", 0, 0, 0.2853], ["Ni", "3a", 0, 0, 0.7881], ["O", "9b", 0.0151, 0.3148, 0.8824], ["O", "9b", 0.0247, 0.6285, 0.0532]], "relaxed_in": "r²SCAN+U (U = 2.4 eV on Ni)", "starting_structure": "a calculated one from the Alexandria database"}, "values": {"conductivity_W_per_m_K": 8.3, "conductivity_by_axis_W_per_m_K": {"a": 8.4, "b": 8.4, "c": 8.2}, "isotopically_pure_conductivity_W_per_m_K": 8.4, "conductivity_in_100_nm_grains_W_per_m_K": 4.6, "frequency_below_which_heat_is_carried_in_100_nm_grains_cm-1": {"50%": 74, "90%": 151}, "percent_of_heat_by_the_lowest_three_branches_in_100_nm_grains": 84, "lattice_thermal_diffusivity_mm2_per_s": 3.0, "isochoric_heat_capacity_MJ_per_m3_K": 2.77, "heat_carriers": {"median_free_path_nm": 74, "median_speed_km_per_s": 2.9, "median_lifetime_ps": 21, "percent_of_heat_capacity_that_carries_half_the_heat": 0.56}, "frequency_below_which_heat_is_carried_cm-1": {"50%": 56, "90%": 110}, "percent_of_heat_by_frequency_cm-1": {"0 to 20": 5, "20 to 40": 28, "40 to 60": 22, "60 to 80": 21, "80 to 100": 11, "100 to 120": 4, "120 to 140": 2, "140 to 160": 2, "over 160": 5}, "percent_of_heat_by_branch": {"1": 33, "2": 29, "3": 30, "4": 1, "5": 2, "6": 1, "7 to 30": 4}, "modes_that_carry_the_most_heat": [{"branch": 3, "at": "q = (1/11, 0, 0)", "equivalent_wavevectors": 6, "frequency_cm-1": 39, "speed_km_per_s": 5.9, "lifetime_ps": 60, "percent_of_heat": 7.7}, {"branch": 1, "at": "q = (1/11, 0, 0)", "equivalent_wavevectors": 6, "frequency_cm-1": 19, "speed_km_per_s": 2.9, "lifetime_ps": 150, "percent_of_heat": 4.7}, {"branch": 2, "at": "q = (1/11, 0, 0)", "equivalent_wavevectors": 6, "frequency_cm-1": 22, "speed_km_per_s": 3.3, "lifetime_ps": 89, "percent_of_heat": 3.6}, {"branch": 1, "at": "q = (1/11, 0, 1/3)", "equivalent_wavevectors": 6, "frequency_cm-1": 29, "speed_km_per_s": 2.8, "lifetime_ps": 110, "percent_of_heat": 3.1}, {"branch": 3, "at": "q = (1/11, 0, 1/3)", "equivalent_wavevectors": 6, "frequency_cm-1": 56, "speed_km_per_s": 5.3, "lifetime_ps": 27, "percent_of_heat": 3.0}, {"branch": 2, "at": "q = (0, 1/11, 1/3)", "equivalent_wavevectors": 6, "frequency_cm-1": 31, "speed_km_per_s": 3.1, "lifetime_ps": 73, "percent_of_heat": 2.8}, {"branch": 1, "at": "q = (0, 1/11, 1/3)", "equivalent_wavevectors": 6, "frequency_cm-1": 29, "speed_km_per_s": 2.8, "lifetime_ps": 89, "percent_of_heat": 2.7}, {"branch": 3, "at": "q = (0, 0, 1/3)", "equivalent_wavevectors": 2, "frequency_cm-1": 40, "speed_km_per_s": 5.0, "lifetime_ps": 60, "percent_of_heat": 2.6}], "heat_capacity_weighted_anharmonic_linewidth_percent_of_frequency": 1.7, "cubic_forces_at_classical_thermal_displacements_percent_of_harmonic": 16, "four_phonon_percent_of_heat_carrying_phonons_scattering": 2, "tunnelling_percent_of_conductivity": 3}, "ground_state": {"method": "r²SCAN+U", "program": "dft", "energy_above_hull_meV_per_atom": 28, "magnetic_order": "ferrimagnetic"}, "notes_on_the_results": {"notes": ["The conductivity would be 2% higher without four-phonon scattering, and unchanged in the relaxation-time approximation.", "Our own correction for the longest sound waves, which phono3py's mesh samples poorly, gives 15% of the conductivity.", "The grains' walls are taken to scatter every phonon. The conductivity in grains includes 0.22 W/(m K) of tunnelling, which was calculated again with the walls' scattering added to the modes' widths.", "By the fitted force constants, the lowest optical mode at Γ is 151 cm⁻¹, moving the atoms mostly along c, with 34% of its kinetic energy on Y, 33% on Ni (26% on Ni2) and 30% on Bi; and the lowest mode of the waves that double the cell, at q = (1/2, 0, 1/2), is 84 cm⁻¹, with 45% of its kinetic energy on Bi, 23% on O (15% on O2), 17% on Ni and 15% on Y. A mode can be low because its atoms are heavy, so these shares needn't show which atom is held most loosely.", "A separate calculation of its harmonic spectrum, by frozen waves, found no imaginary mode at its own wavevectors.", "The remaining notes are on the crystal's structure and ground state.", "Its opposed Ni moments are equal, as in an antiferromagnet, and it counts as ferrimagnetic only because no symmetry relates their sites."]}, "run_times": {"this_property": ["Drawing of randomly displaced supercells: 2 s on 4 vCPUs (AMD EPYC).", "r²SCAN+U single point, 146 runs (spin-polarised): from 9 s (30 atoms, 18 k-points) to 34 s (50 atoms, 20 k-points) on 16 vCPUs (AMD EPYC), summing to 47 min.", "PBEsol+U single point, 2 runs (10 atoms, spin-polarised): 9 s (98 k-points) and 22 s (7×7×7 k-mesh) on 4 vCPUs (AMD EPYC).", "PBEsol+U relaxation (10 atoms, 98 k-points, spin-polarised, 6 steps): 18 s on 4 vCPUs (AMD EPYC).", "PBEsol+U single point with band energies (10 atoms, 7×7×7 k-mesh, bands at 92 k-points, spin-polarised): 13 s on 16 vCPUs (AMD EPYC).", "PBEsol+U single point with band energies, 2 runs (10 atoms, 7×7×7 k-mesh, spin-polarised): 26 s (bands at 18 k-points) and 26 s (bands at 15 k-points) on 4 vCPUs (AMD EPYC).", "PBEsol+U DFPT permittivity and Born charges with their ground state (10 atoms, 6×6×6 k-mesh, further k-points of its own for the field's response, spin-polarised): 40 s on 16 vCPUs (AMD EPYC).", "phono3py and FourPhonon, phonon Boltzmann transport with three-phonon scattering and randomly sampled four-phonon processes, after a fit of force constants to given forces (10 atoms, 1,089 three-phonon q-points): 5.9 min on 16 vCPUs (AMD EPYC).", "Together these used 14 vCPU-hours."]}}